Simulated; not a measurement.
{"formula": "Ga2TiO5", "space_group": "P2_1", "property": "Raman spectrum", "method": {"name": "harmonic modes at Γ, from force constants, Born charges and Raman tensors by perturbation theory in r²SCAN, with Placzek's formula for a powder's areas at 532 nm and 300 K, off resonance", "program": "The DFT code, with our own scripts for the modes, their symmetries and their areas", "known_error": "In our tests on 40 insulators, half of 110 measured Raman lines were met within 1.4%, and nine in ten within 7%; the line of largest area was the one that is measured strongest in 8 of 10 crystals (whose spectra we took from memory), and no efficiency was set against a measured one."}, "notes": ["Strongest means of largest area. Widths aren't calculated, and a narrow line may stand taller.", "Only a few kinds of bond are examined in naming a mode's motion, so it may also stretch others.", "Stability away from Γ wasn't calculated.", "The remaining notes are on the crystal's structure and ground state.", "In a wide-gap oxide of Ti, V, Nb, Ta, Mo or W, the gap in r²SCAN is typically 0 to 15% below the measured edge of absorption, by our tests."], "caution": "Some of these results are doubtful; see the notes after them.", "values": {"lines_allowed_by_symmetry": 93, "strongest_line_cm-1": 843, "strongest_line_percent_of_area": 11, "strongest_line_efficiency_1e-9_per_cm_per_sr": 81, "total_efficiency_1e-9_per_cm_per_sr": 760, "lines": [{"frequency_cm-1": 76, "symmetry": "A", "area_percent_of_strongest": 41, "kinetic_energy_and_motion": "Ga 55%, O 40%"}, {"frequency_cm-1": 104, "symmetry": "A", "area_percent_of_strongest": 7, "kinetic_energy_and_motion": "Ga 60%, O 32%"}, {"frequency_cm-1": 111, "symmetry": "B", "area_percent_of_strongest": 7, "kinetic_energy_and_motion": "Ga 61%, O 31%"}, {"frequency_cm-1": 121, "symmetry": "A", "area_percent_of_strongest": 2, "kinetic_energy_and_motion": "Ga 47%, O 35%, Ti 18%"}, {"frequency_cm-1": 123, "symmetry": "B", "area_percent_of_strongest": 1, "kinetic_energy_and_motion": "Ga 54%, O 35%"}, {"frequency_cm-1": 132, "symmetry": "A", "area_percent_of_strongest": 6, "kinetic_energy_and_motion": "Ga 67%, O 24%"}, {"frequency_cm-1": 138, "symmetry": "A", "area_percent_of_strongest": 19, "kinetic_energy_and_motion": "Ga 59%, O 22%, Ti 19%"}, {"frequency_cm-1": 139, "symmetry": "A", "area_percent_of_strongest": 2, "kinetic_energy_and_motion": "Ga 60%, Ti 23%, O 17%"}, {"frequency_cm-1": 144, "symmetry": "B", "area_percent_of_strongest": 4, "kinetic_energy_and_motion": "Ga 81%"}, {"frequency_cm-1": 148, "symmetry": "A", "area_percent_of_strongest": 54, "kinetic_energy_and_motion": "Ga 45%, O 30%, Ti 25%"}, {"frequency_cm-1": 153, "symmetry": "B", "area_percent_of_strongest": 2, "kinetic_energy_and_motion": "Ga 58%, O 34%"}, {"frequency_cm-1": 158, "symmetry": "B", "area_percent_of_strongest": 27, "kinetic_energy_and_motion": "Ga 53%, O 30%, Ti 17%"}, {"frequency_cm-1": 167, "symmetry": "A", "area_percent_of_strongest": 22, "kinetic_energy_and_motion": "Ga 66%, O 18%, Ti 17%"}, {"frequency_cm-1": 171, "symmetry": "A", "area_percent_of_strongest": 10, "kinetic_energy_and_motion": "Ga 71%, O 23%"}, {"frequency_cm-1": 187, "symmetry": "B", "area_percent_of_strongest": 2, "kinetic_energy_and_motion": "O 55%, Ga 42%"}, {"frequency_cm-1": 191, "symmetry": "B", "area_percent_of_strongest": 4, "kinetic_energy_and_motion": "Ga 49%, O 35%, Ti 16%"}, {"frequency_cm-1": 196, "symmetry": "A", "area_percent_of_strongest": 9, "kinetic_energy_and_motion": "O 67%, Ga 30%"}, {"frequency_cm-1": 198, "symmetry": "B", "area_percent_of_strongest": 26, "kinetic_energy_and_motion": "Ga 51%, O 35%"}, {"frequency_cm-1": 201, "symmetry": "B", "area_percent_of_strongest": 9, "kinetic_energy_and_motion": "Ga 59%, O 29%"}, {"frequency_cm-1": 203, "symmetry": "A", "area_percent_of_strongest": 46, "kinetic_energy_and_motion": "Ga 54%, O 34%"}, {"frequency_cm-1": 206, "symmetry": "A", "area_percent_of_strongest": 15, "kinetic_energy_and_motion": "O 54%, Ga 34%"}, {"frequency_cm-1": 208, "symmetry": "B", "area_percent_of_strongest": 5, "kinetic_energy_and_motion": "Ga 55%, O 40%"}, {"frequency_cm-1": 217, "symmetry": "B", "area_percent_of_strongest": 1, "kinetic_energy_and_motion": "O 53%, Ga 32%"}, {"frequency_cm-1": 220, "symmetry": "A", "area_percent_of_strongest": 8, "kinetic_energy_and_motion": "O 48%, Ga 37%"}, {"frequency_cm-1": 221, "symmetry": "B", "area_percent_of_strongest": 7, "kinetic_energy_and_motion": "Ga 52%, O 35%"}, {"frequency_cm-1": 233, "symmetry": "A", "area_percent_of_strongest": 43, "kinetic_energy_and_motion": "O 67%, Ga 30%"}, {"frequency_cm-1": 246, "symmetry": "B", "area_percent_of_strongest": 16, "kinetic_energy_and_motion": "O 61%, Ga 25%"}, {"frequency_cm-1": 251, "symmetry": "A", "area_percent_of_strongest": 11, "kinetic_energy_and_motion": "O 68%, Ga 22%"}, {"frequency_cm-1": 260, "symmetry": "A", "area_percent_of_strongest": 6, "kinetic_energy_and_motion": "O 76%, Ga 22%"}, {"frequency_cm-1": 262, "symmetry": "B", "area_percent_of_strongest": 6, "kinetic_energy_and_motion": "O 67%, Ga 17%, Ti 16%"}, {"frequency_cm-1": 271, "symmetry": "A", "area_percent_of_strongest": 10, "kinetic_energy_and_motion": "Ga 45%, O 42%"}, {"frequency_cm-1": 275, "symmetry": "B", "area_percent_of_strongest": 7, "kinetic_energy_and_motion": "O 76%, Ga 21%"}, {"frequency_cm-1": 282, "symmetry": "B", "area_percent_of_strongest": 6, "kinetic_energy_and_motion": "Ga 51%, O 32%, Ti 17%"}, {"frequency_cm-1": 283, "symmetry": "A", "area_percent_of_strongest": 8, "kinetic_energy_and_motion": "O 51%, Ga 39%"}, {"frequency_cm-1": 289, "symmetry": "B", "area_percent_of_strongest": 8, "kinetic_energy_and_motion": "O 48%, Ga 31%, Ti 21%"}, {"frequency_cm-1": 297, "symmetry": "A", "area_percent_of_strongest": 5, "kinetic_energy_and_motion": "Ga 38%, Ti 33%, O 30%"}, {"frequency_cm-1": 298, "symmetry": "B", "area_percent_of_strongest": 16, "kinetic_energy_and_motion": "O 42%, Ga 41%, Ti 18%"}, {"frequency_cm-1": 298, "symmetry": "A", "area_percent_of_strongest": 7, "kinetic_energy_and_motion": "O 84%; stretches Ga–O"}, {"frequency_cm-1": 314, "symmetry": "B", "area_percent_of_strongest": 6, "kinetic_energy_and_motion": "O 65%, Ga 20%, Ti 15%"}, {"frequency_cm-1": 325, "symmetry": "A", "area_percent_of_strongest": 17, "kinetic_energy_and_motion": "O 68%, Ga 23%"}, {"frequency_cm-1": 328, "symmetry": "B", "area_percent_of_strongest": 11, "kinetic_energy_and_motion": "O 42%, Ga 35%, Ti 23%"}, {"frequency_cm-1": 330, "symmetry": "A", "area_percent_of_strongest": 76, "kinetic_energy_and_motion": "O 61%, Ga 29%; stretches Ga–O"}, {"frequency_cm-1": 336, "symmetry": "B", "area_percent_of_strongest": 4, "kinetic_energy_and_motion": "O 59%, Ti 26%, Ga 15%"}, {"frequency_cm-1": 344, "symmetry": "A", "area_percent_of_strongest": 3, "kinetic_energy_and_motion": "O 47%, Ti 32%, Ga 21%"}, {"frequency_cm-1": 346, "symmetry": "B", "area_percent_of_strongest": 5, "kinetic_energy_and_motion": "O 47%, Ga 29%, Ti 24%"}, {"frequency_cm-1": 347, "symmetry": "A", "area_percent_of_strongest": 2, "kinetic_energy_and_motion": "O 60%, Ga 28%"}, {"frequency_cm-1": 354, "symmetry": "B", "area_percent_of_strongest": 1, "kinetic_energy_and_motion": "O 76%"}, {"frequency_cm-1": 362, "symmetry": "A", "area_percent_of_strongest": 2, "kinetic_energy_and_motion": "O 84%"}, {"frequency_cm-1": 364, "symmetry": "B", "area_percent_of_strongest": 4, "kinetic_energy_and_motion": "O 48%, Ti 31%, Ga 21%"}, {"frequency_cm-1": 367, "symmetry": "A", "area_percent_of_strongest": 16, "kinetic_energy_and_motion": "O 92%; stretches Ga–O and Ti–O"}, {"frequency_cm-1": 373, "symmetry": "A", "area_percent_of_strongest": 9, "kinetic_energy_and_motion": "Ti 44%, O 29%, Ga 26%"}, {"frequency_cm-1": 374, "symmetry": "B", "area_percent_of_strongest": 9, "kinetic_energy_and_motion": "O 85%; stretches Ga–O"}, {"frequency_cm-1": 379, "symmetry": "A", "area_percent_of_strongest": 4, "kinetic_energy_and_motion": "O 83%; stretches Ga–O"}, {"frequency_cm-1": 382, "symmetry": "B", "area_percent_of_strongest": 13, "kinetic_energy_and_motion": "O 61%, Ga 23%, Ti 16%"}, {"frequency_cm-1": 398, "symmetry": "B", "area_percent_of_strongest": 4, "kinetic_energy_and_motion": "O 67%, Ti 17%, Ga 15%"}, {"frequency_cm-1": 405, "symmetry": "A", "area_percent_of_strongest": 6, "kinetic_energy_and_motion": "O 72%, Ga 17%"}, {"frequency_cm-1": 414, "symmetry": "B", "area_percent_of_strongest": 4, "kinetic_energy_and_motion": "O 60%, Ti 22%, Ga 18%; stretches Ga–O"}, {"frequency_cm-1": 421, "symmetry": "A", "area_percent_of_strongest": 2, "kinetic_energy_and_motion": "O 61%, Ti 23%, Ga 16%"}, {"frequency_cm-1": 425, "symmetry": "A", "area_percent_of_strongest": 2, "kinetic_energy_and_motion": "Ti 39%, Ga 31%, O 30%"}, {"frequency_cm-1": 428, "symmetry": "B", "area_percent_of_strongest": 1, "kinetic_energy_and_motion": "O 81%"}, {"frequency_cm-1": 447, "symmetry": "B", "area_percent_of_strongest": "<1", "kinetic_energy_and_motion": "O 72%, Ti 20%"}, {"frequency_cm-1": 447, "symmetry": "A", "area_percent_of_strongest": "<1", "kinetic_energy_and_motion": "O 89%; stretches Ga–O"}, {"frequency_cm-1": 452, "symmetry": "A", "area_percent_of_strongest": 2, "kinetic_energy_and_motion": "O 68%, Ti 22%"}, {"frequency_cm-1": 456, "symmetry": "B", "area_percent_of_strongest": 6, "kinetic_energy_and_motion": "O 71%, Ti 23%"}, {"frequency_cm-1": 461, "symmetry": "B", "area_percent_of_strongest": 5, "kinetic_energy_and_motion": "O 93%; stretches Ga–O"}, {"frequency_cm-1": 463, "symmetry": "A", "area_percent_of_strongest": 4, "kinetic_energy_and_motion": "O 75%, Ti 21%"}, {"frequency_cm-1": 473, "symmetry": "B", "area_percent_of_strongest": "<1", "kinetic_energy_and_motion": "O 86%; stretches Ga–O"}, {"frequency_cm-1": 499, "symmetry": "A", "area_percent_of_strongest": "<1", "kinetic_energy_and_motion": "O 84%"}, {"frequency_cm-1": 512, "symmetry": "B", "area_percent_of_strongest": "<1", "kinetic_energy_and_motion": "O 89%; stretches Ga–O"}, {"frequency_cm-1": 529, "symmetry": "B", "area_percent_of_strongest": "<1", "kinetic_energy_and_motion": "O 80%, Ti 16%; stretches Ga–O and Ti–O"}, {"frequency_cm-1": 535, "symmetry": "B", "area_percent_of_strongest": "<1", "kinetic_energy_and_motion": "O 85%; stretches Ga–O"}, {"frequency_cm-1": 537, "symmetry": "A", "area_percent_of_strongest": 4, "kinetic_energy_and_motion": "O 96%; stretches Ga–O"}, {"frequency_cm-1": 553, "symmetry": "A", "area_percent_of_strongest": 7, "kinetic_energy_and_motion": "O 83%; stretches Ga–O and Ti–O"}, {"frequency_cm-1": 578, "symmetry": "A", "area_percent_of_strongest": 3, "kinetic_energy_and_motion": "O 88%; stretches Ti–O"}, {"frequency_cm-1": 620, "symmetry": "B", "area_percent_of_strongest": 4, "kinetic_energy_and_motion": "O 92%; stretches Ga–O and Ti–O"}, {"frequency_cm-1": 621, "symmetry": "A", "area_percent_of_strongest": 27, "kinetic_energy_and_motion": "O 87%; stretches Ga–O"}, {"frequency_cm-1": 642, "symmetry": "B", "area_percent_of_strongest": 1, "kinetic_energy_and_motion": "O 91%; stretches Ga–O and Ti–O"}, {"frequency_cm-1": 643, "symmetry": "A", "area_percent_of_strongest": 3, "kinetic_energy_and_motion": "O 89%; stretches Ga–O and Ti–O"}, {"frequency_cm-1": 658, "symmetry": "A", "area_percent_of_strongest": 2, "kinetic_energy_and_motion": "O 94%; stretches Ga–O and Ti–O"}, {"frequency_cm-1": 668, "symmetry": "B", "area_percent_of_strongest": 2, "kinetic_energy_and_motion": "O 93%; stretches Ga–O and Ti–O"}, {"frequency_cm-1": 683, "symmetry": "A", "area_percent_of_strongest": 3, "kinetic_energy_and_motion": "O 92%; stretches Ga–O"}, {"frequency_cm-1": 688, "symmetry": "B", "area_percent_of_strongest": "<1", "kinetic_energy_and_motion": "O 94%; stretches Ga–O"}, {"frequency_cm-1": 710, "symmetry": "B", "area_percent_of_strongest": 1, "kinetic_energy_and_motion": "O 95%; stretches Ga–O"}, {"frequency_cm-1": 720, "symmetry": "B", "area_percent_of_strongest": 2, "kinetic_energy_and_motion": "O 93%; stretches Ga–O"}, {"frequency_cm-1": 721, "symmetry": "A", "area_percent_of_strongest": 11, "kinetic_energy_and_motion": "O 95%; stretches Ga–O"}, {"frequency_cm-1": 734, "symmetry": "A", "area_percent_of_strongest": 11, "kinetic_energy_and_motion": "O 95%; stretches Ga–O"}, {"frequency_cm-1": 753, "symmetry": "A", "area_percent_of_strongest": "<1", "kinetic_energy_and_motion": "O 95%; stretches Ga–O and Ti–O"}, {"frequency_cm-1": 755, "symmetry": "B", "area_percent_of_strongest": "<1", "kinetic_energy_and_motion": "O 92%; stretches Ga–O"}, {"frequency_cm-1": 777, "symmetry": "B", "area_percent_of_strongest": "<1", "kinetic_energy_and_motion": "O 93%; stretches Ti–O and Ga–O"}, {"frequency_cm-1": 805, "symmetry": "B", "area_percent_of_strongest": 2, "kinetic_energy_and_motion": "O 95%; stretches Ti–O and Ga–O"}, {"frequency_cm-1": 810, "symmetry": "A", "area_percent_of_strongest": 49, "kinetic_energy_and_motion": "O 96%; stretches Ga–O and Ti–O"}, {"frequency_cm-1": 832, "symmetry": "B", "area_percent_of_strongest": 4, "kinetic_energy_and_motion": "O 87%; stretches Ti–O and Ga–O"}, {"frequency_cm-1": 843, "symmetry": "A", "area_percent_of_strongest": 100, "kinetic_energy_and_motion": "O 95%; stretches Ti–O and Ga–O"}], "optical_modes_by_where_symmetry_allows_them": {"Raman and infrared": "47A + 46B"}, "mean_electronic_permittivity": 4.32}, "structure": {"cell": {"a": 5.217, "b": 9.892, "c": 7.319, "beta": 110.52}, "sites": [["Ga", "2a", 0.1212, 0, 0.4047], ["Ga", "2a", 0.223, 0.3113, 0.9298], ["Ga", "2a", 0.223, 0.6852, 0.9313], ["Ga", "2a", 0.2285, 0.6831, 0.4321], ["Ti", "2a", 0.1407, 0.9992, 0.9091], ["Ti", "2a", 0.2408, 0.3109, 0.4349], ["O", "2a", 0.0151, 0.4988, 0.3729], ["O", "2a", 0.0124, 0.5014, 0.8841], ["O", "2a", 0.1115, 0.683, 0.1555], ["O", "2a", 0.1316, 0.3336, 0.6558], ["O", "2a", 0.1237, 0.3224, 0.1577], ["O", "2a", 0.1131, 0.6744, 0.6511], ["O", "2a", 0.3988, 0.1346, 0.4788], ["O", "2a", 0.4067, 0.1308, 0.9737], ["O", "2a", 0.4027, 0.8662, 0.972], ["O", "2a", 0.4024, 0.865, 0.4802]], "relaxed_in": "r²SCAN", "starting_structure": "a calculated one from the Materials Project"}, "ground_state": {"method": "r²SCAN", "program": "dft", "energy_above_hull_meV_per_atom": 40, "magnetic_order": "none"}, "notes_on_the_results": {"notes": ["The line at 330 cm⁻¹ is 76% as strong as the strongest, so the calculation's error could make them change places.", "In the vibration at 843 cm⁻¹, with the largest move of an atom taken as 0.1 Å, the first-order changes of length include 0.00 to +0.11 Å for Ti–O (1.82 to 2.17 Å long, and changing most at 1.84) and −0.09 to +0.01 Å for Ga–O (1.88 to 2.17 Å long, and changing most at 1.89).", "For the three strongest lines, the sites with at least 15% of the kinetic energy are: O8 (44%) and O9 (40%) in the A line at 843 cm⁻¹; none in the A line at 330 cm⁻¹; Ga2 (20%) and Ga1 (16%) in the A line at 148 cm⁻¹. An element's sites are numbered in the structure's order.", "Polar modes are given at their transverse frequencies, with only the Raman area that is scattered within about 15 cm⁻¹ of those. Their longitudinal and oblique waves scatter at other frequencies, up to 872 cm⁻¹, and are left out of the lines, the total and the shares."]}, "run_times": {"this_property": ["r²SCAN DFPT Γ-point phonons, permittivity and Born charges with their ground state (32 atoms, 36 k-points, further k-points of its own for the field's response): 4.3 min on 16 vCPUs (Intel Xeon).", "r²SCAN DFPT Raman tensors and χ⁽²⁾ with their ground state (32 atoms, 18 k-points, 24-point k-mesh for the density and further k-points of its own for the field's response): 7.1 min on 16 vCPUs (Intel Xeon).", "Together these used 3.1 vCPU-hours."]}}